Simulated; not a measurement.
{"formula": "C6H8Br2HgN2", "space_group": "P-1", "property": "effective masses", "method": {"name": "r²SCAN+rVV10 without spin–orbit coupling or phonons, as the bare bands' conductivity masses, averaged over each edge's carriers at 300 K", "program": "The DFT code and BoltzTraP2 26.3.1"}, "notes": ["A carrier's mass is the harmonic mean over directions.", "The distance to the next band is the least at one k-point, among the states within 0.1 eV of the edge.", "Spin–orbit coupling on its heavy atoms can change the masses markedly.", "Coordinates of k are in the reciprocal axes of the conventional cell.", "The remaining notes are on the crystal's structure and ground state.", "The gap in r²SCAN+rVV10 is typically 20 to 30% too narrow, by our tests."], "caution": "Some of these results are doubtful; see the notes after them.", "structure": {"cell": {"a": 3.972, "b": 10.283, "c": 12.102, "alpha": 105.68, "beta": 94.95, "gamma": 98.64}, "sites": [["N", "2i", 0.1575, 0.3613, 0.0723], ["N", "2i", 0.2257, 0.2475, 0.2533], ["H", "2i", 0.0879, 0.8428, 0.1211], ["H", "2i", 0.1217, 0.9212, 0.8483], ["H", "2i", 0.2632, 0.3889, 0.7432], ["H", "2i", 0.3394, 0.9449, 0.0507], ["H", "2i", 0.3304, 0.4291, 0.8978], ["H", "2i", 0.4462, 0.7868, 0.0617], ["H", "2i", 0.3613, 0.6405, 0.1856], ["H", "2i", 0.4329, 0.5749, 0.6584], ["Hg", "2i", 0.2606, 0.1517, 0.423], ["C", "2i", 0.0135, 0.7642, 0.9365], ["C", "2i", 0.0189, 0.1793, 0.1556], ["C", "2i", 0.2345, 0.8398, 0.0483], ["C", "2i", 0.3623, 0.4306, 0.1706], ["C", "2i", 0.3982, 0.3717, 0.2616], ["C", "2i", 0.4535, 0.429, 0.8203], ["Br", "2i", 0.2342, 0.0486, 0.6632], ["Br", "2i", 0.2232, 0.6702, 0.4666]], "relaxed_in": "r²SCAN+rVV10", "starting_structure": "a measured one from the Crystallography Open Database"}, "values": {"electron_mass_mₑ": 4.6, "electron_masses_by_direction_mₑ": {"at 7° from a": 2.3, "at 6° from the normal to the ac plane": 6.1, "at 10° from c": 17}, "electron_density_of_states_mass_mₑ": 6.9, "effective_density_of_conduction_states_at_300_K_per_cm3": 4.6e+20, "conduction_bottom_at": "zone-boundary point k = (0, 0, 0.5)", "distance_to_the_next_conduction_band_eV": 0.01, "hole_mass_mₑ": 2.0, "hole_masses_by_direction_mₑ": {"at 4° from a": 0.89, "at 3° from [01−1]": 3.5, "at 12° from [111]": 16}, "hole_density_of_states_mass_mₑ": 2.6, "effective_density_of_valence_states_at_300_K_per_cm3": 1.1e+20, "valence_top_at": "zone-boundary point k = (0, 0.5, 0)", "distance_to_the_next_valence_band_eV": 0.02}, "ground_state": {"method": "r²SCAN+rVV10", "program": "dft", "energy_above_hull_meV_per_atom": 235, "magnetic_order": "none"}, "notes_on_the_results": {"on_the_method": {"known_error": "We have no test on bands as narrow as its electrons', whose masses depend strongly on the functional, and whose real carriers often hop as small polarons, while in our tests the holes' masses of nine semiconductors were 13% off HSE06's."}}, "run_times": {"this_property": ["r²SCAN+rVV10 single point with band energies, 5 runs (38 atoms, 24 k-points): from 13 s (bands at 264 k-points) to 53 s (bands at 320 k-points) on 16 vCPUs, summing to 2.7 min.", "BoltzTraP2, band interpolation and Boltzmann transport (38 atoms, 8 bands, 585 irreducible k-points): 7 s on 4 vCPUs (AMD EPYC).", "Together these used 44 vCPU-minutes."]}}